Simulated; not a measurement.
{"formula": "V2W4Mo", "space_group": "P1", "property": "plasma frequency and Fermi velocity", "method": {"name": "r²SCAN", "program": "The DFT code and BoltzTraP2 26.3.1", "known_error": "In our tests on 28 metals, its plasma frequencies missed the measured ones by 13% in the median and were mostly too high, most of all in the magnets Fe and FeSn, at 1.7 and 2.6 times the measured."}, "notes": ["The sums over the Fermi surface are at 300 K, without spin–orbit coupling. The plasma frequency is Drude's, unscreened. All electrons are taken to have one mean free path λ, which isn't calculated. Correlations that make electrons heavier are left out."], "caution": "Some of these results are doubtful; see the notes after them.", "structure": {"cell": {"a": 5.166, "b": 6.775, "c": 6.79, "alpha": 99.13, "beta": 101.93, "gamma": 110.26}, "sites": [["V", "1a", 0, 0, 0], ["V", "1a", 0.0016, 0.5026, 0.4992], ["V", "1a", 0.2852, 0.857, 0.2831], ["V", "1a", 0.4273, 0.7871, 0.9281], ["W", "1a", 0.144, 0.4321, 0.1437], ["W", "1a", 0.1441, 0.9267, 0.6428], ["W", "1a", 0.2849, 0.3604, 0.786], ["W", "1a", 0.4272, 0.2846, 0.4267], ["W", "1a", 0.5682, 0.715, 0.5719], ["W", "1a", 0.5687, 0.2107, 0.0711], ["W", "1a", 0.7181, 0.6474, 0.2139], ["W", "1a", 0.8618, 0.5771, 0.8569], ["Mo", "1a", 0.7152, 0.1426, 0.7139], ["Mo", "1a", 0.8562, 0.0717, 0.3542]], "relaxed_in": "r²SCAN", "starting_structure": "a calculated one from the Alexandria database"}, "values": {"plasma_frequency_eV": 6.02, "rms_fermi_velocity_1e5_m_per_s": 6.89, "resistivity_times_mean_free_path_1e-16_ohm_m2": 9.99, "lowest_plasma_frequency_eV": 5.79, "highest_plasma_frequency_eV": 6.29, "resistivity_times_mean_free_path_along_best_axis_1e-16_ohm_m2": 9.49, "resistivity_times_mean_free_path_along_worst_axis_1e-16_ohm_m2": 10.7}, "ground_state": {"method": "r²SCAN", "program": "dft", "energy_above_hull_meV_per_atom": 14, "magnetic_order": "none"}, "notes_on_the_results": {"notes": ["The plasma frequency is 6.29 eV at 8° from [011], 5.97 at 28° from [101] and 5.79 at 17° from [11−1], with a root mean square of 6.02. On their own k-mesh, these sums have 0.44 states per eV and atom at the Fermi level.", "The resistivity times λ is 9.49 × 10⁻¹⁶ Ω m² at 19° from the normal to the ab plane, 9.89 at 19° from [1−10] and 10.7 at 15° from [110], with a harmonic mean of 9.99.", "A check of the slopes at some points suggests that the interpolation makes the plasma frequency about 5% too low."]}, "run_times": {"this_property": ["r²SCAN single point with band energies, 23 runs (14 atoms, 240 k-points): from 25 s (bands at 190 k-points) to 2.7 min (bands at 1,016 k-points) on 16 vCPUs, summing to 31 min.", "BoltzTraP2, band interpolation and Boltzmann transport, 3 runs (14 atoms): from 6 s (8 bands, 190 irreducible k-points) to 17 s (9 bands, 1,406 irreducible k-points) on 4 vCPUs (AMD EPYC), summing to 34 s.", "BoltzTraP2, band interpolation and Boltzmann transport, 2 runs (14 atoms, 9 bands): 32 s (3,801 irreducible k-points) and 9.4 min (11,179 irreducible k-points) on 32 vCPUs (AMD EPYC).", "Together these used 14 vCPU-hours."]}}